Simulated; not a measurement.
{"formula": "Ba2Pd6AgSi", "space_group": "C2/m", "property": "relaxed structure and formation energy", "method": {"name": "r²SCAN", "program": "dft", "known_error": "On alloys and other crystals with few anions or none in our tests, it missed measured formation enthalpies by 0.05 eV per atom and volumes by 1.5% on average. Its competing phases and elements may have used any of our builds. Put on one zero, their energies agreed within 0.13 meV per atom in nine of ten, but about one magnetic run in fifty ended in another state."}, "notes": ["A learned potential took the relaxation's first steps, and DFT finished it. No distortion of lower symmetry was looked for, except any that an order of spins or orbitals brings, so the crystal may be unstable against one.", "The hull is built from a list of measured and predicted phases of these elements, in the same method. Most of those were relaxed by a learned potential and then loosely by DFT, which in a few left the potential's cell as it was.", "In our tests the cohesive energies of 22 transition metals missed by 0.4 eV per atom on average, and a compound carries its elements' errors in proportion.", "The states at the Fermi level are averaged over about 0.1 eV.", "A label such as Pd1 counts that element's sites, in the structure's order.", "The formation energy is relative to bcc Ba, fcc Pd (ferromagnetic in r²SCAN, unlike the real metal; the moments lower that metal by about 10 meV per Pd atom), fcc Ag and diamond Si.", "Our list of phases has no other structure of this formula, so none was compared."], "structure": {"cell": {"a": 11.859, "b": 5.622, "c": 8.434, "beta": 128.97}, "sites": [["Ba", "4i", 0.2659, 0, 0.8098], ["Pd", "4i", 0.2537, 0, 0.3961], ["Pd", "8j", 0.0168, 0.2453, 0.2938], ["Ag", "2a", 0, 0, 0], ["Si", "2d", 0, 0.5, 0.5]], "relaxed_in": "r²SCAN", "before_relaxation": {"source": "a calculated one from the Alexandria database", "space_group": "C2/m", "cell": {"a": 11.916, "b": 5.719, "c": 8.464, "beta": 128.34}, "sites": [["Ba", "4i", 0.2682, 0, 0.8109], ["Pd", "4i", 0.2541, 0, 0.3952], ["Pd", "8j", 0.0176, 0.2445, 0.2962], ["Ag", "2a", 0, 0, 0], ["Si", "2d", 0, 0.5, 0.5]]}}, "values": {"formation_energy_eV_per_atom": -0.55, "energy_above_hull_meV_per_atom": 53, "cohesive_energy_eV_per_atom": 4.17, "band_gap_eV": 0.0, "states_at_fermi_level_per_eV_per_atom": 0.34, "unenhanced_sommerfeld_coefficient_mJ_per_K2_per_mol_of_atoms": 0.81, "density_g_per_cm3": 7.97, "volume_Å3_per_atom": 21.86, "magnetic_order": "none", "dimensions_of_bonding": 3, "is_polar": false, "nearest_neighbours_Å": {"Pd–Si": 2.36, "Pd–Ag": 2.73, "Ba–Pd": 3.2}, "neighbours": {"Ba": "11 Pd at 3.20 to 3.66 Å and 2 Ag at 3.55 Å", "Pd1": "1 Si at 2.47 Å, 4 Pd (2 at 2.71 and 2 at 2.74 Å), 1 Ag at 2.75 Å and 3 Ba (2 at 3.23 and 1 at 3.40 Å) [2 more Pd at 3.34 Å]", "Pd2": "1 Si at 2.36 Å, 4 Pd at 2.71 to 2.86 Å, 1 Ag at 2.73 Å and 4 Ba (1 at 3.20, 2 at 3.51 and 1 at 3.66 Å)", "Ag": "6 Pd (4 at 2.73 and 2 at 2.75 Å) and 4 Ba at 3.55 Å", "Si": "6 Pd (4 at 2.36 and 2 at 2.47 Å)"}, "shortest_distances_of_other_pairs_Å": {"Ba–Si": 3.78}, "lowest_mixture_of_other_formulas": [{"formula": "BaPd4Si", "space_group": "Pnma", "share_of_atoms": 0.6, "formation_energy_eV_per_atom": -0.672, "structure_is_by_analogy": true}, {"formula": "BaPd2", "space_group": "Fd-3m", "share_of_atoms": 0.15, "formation_energy_eV_per_atom": -0.648, "structure_is_from": "the Materials Project"}, {"formula": "Ba3Pd5Ag10", "space_group": "Amm2", "share_of_atoms": 0.15, "formation_energy_eV_per_atom": -0.33, "structure_is_from": "our own calculations"}, {"formula": "Ba3Pd7Ag2", "space_group": "R-3m", "share_of_atoms": 0.1, "formation_energy_eV_per_atom": -0.526, "structure_is_from": "Alexandria"}], "energy_above_that_mixture_meV_per_atom": 53}, "notes_on_the_results": {"notes": ["No lower state came from starting with parallel spins."]}, "run_times": {"relaxation_and_ground_state": ["The learned potential PET-MAD, first guess at the structure, which DFT may not use (10 atoms): 13 s on 4 vCPUs (AMD EPYC).", "r²SCAN single point, 2 runs (10 atoms): 19 s (45 k-points, spin-polarised) and 23 s (180 k-points, light settings) on 4 vCPUs (Intel Xeon).", "r²SCAN single point, 3 runs (10 atoms): from 9 s to 10 s (both of those: 180 k-points, spin-polarised, light settings) on 16 vCPUs, summing to 28 s.", "r²SCAN relaxation, 2 runs (10 atoms): 18 s (420 k-points, 4 steps) and 25 s (200 k-points, 5 steps) on 16 vCPUs (Intel Xeon).", "r²SCAN single point with band energies (10 atoms, 240 k-points, bands at 300 k-points): 33 s on 16 vCPUs (Intel Xeon).", "Together these used 31 vCPU-minutes."]}}